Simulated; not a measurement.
{"film": "amorphous In–Ti oxide (In:Ti = 5:1)", "defect": "one added H", "series": "Added H atoms in amorphous In–Ti oxide (In:Ti = 5:1), from site to site", "method": "Plane-wave PAW DFT in our DFT code, at the one k-point (¼, ¼, ¼) and at the film's own fixed lattice. r²SCAN found the structures, with the middle of a smooth cutoff at 330 eV in the searches and then at 540 eV. HSE06, DD-PBE0 and HISS are single points at those structures, at 510 eV. DD-PBE0 has 1/ε∞ = 0.24 of exact exchange, by the film's calculated ε∞, and HISS is a double range-separated hybrid. An even number of electrons was relaxed without spin, and then tested for a lower magnetic state in r²SCAN, but in the hybrids' single points only at saddles with a narrow gap, and where Ti has about a fifth or more of r²SCAN's highest filled level. \"HSE06, relaxed\" is no single point, but has each structure converged again in HSE06. At each charge DFT relaxed starting structures about the site, and for a full shell that stayed there a learned potential proposed more. The lowest form at the site was taken, which needn't be the lowest in the cell. Where hops were searched, it then settled, step by step, into any lower minimum that it reaches with its electrons kept, either over less than 0.2 eV or, if that minimum is no hop away, by a way no higher than its lowest hop. Values are for the settled form unless they say otherwise. No search was made for single electrons on one or two Ti ions, which r²SCAN may not hold. H was searched throughout one sphere, of radius 3.5 Å about an O, so its forms lie at different places. At +1 it's a hydroxyl. At −1 it was searched as H⁻ on metal, and separately as a hydroxyl beside two electrons that metals trap within 4.2 Å of the H, and a level takes the lower of those in each method unless it says otherwise. That second search mostly began by drawing two metals together as the O between them made way, or by making room for a lone pair on any Sn, Sb or Ge. It had no learned potential, hops or settling, so how fast its form arises is unknown, and charge 0 wasn't started from it. A formation energy has the Fermi level at the conduction edge, counts O from ½O₂ and H from ½H₂ at rest, and has Kumagai and Oba's correction for a charge's images. A level (q/q′) is the Fermi level at which those charges tie. Levels are counted from the same method's conduction edge in the perfect cell, with its atoms at rest, so a negative one is in the gap and a positive one in the band. That edge is at Γ, from a 2×2×2 mesh. Electrons that spread over more than a quarter of the atoms are the band's, and give no value. Atoms' shares and charges, lengths and harmonic wavenumbers are r²SCAN's. A free energy adds the ideal gas and three modes for each atom that comes or goes, and no other change in the film's vibrations or edges. To see whether the glass itself had relaxed, each full shell's form was undone, with any missing O put back in the best of up to 25 holes. A form one hop away wasn't, and may include such a gain. It's the end of one of the lowest few hops, and others may end lower. A metal counts as bonded to O and to H within 2.65 and 2.45 Å for In and 2.55 and 2.3 Å for Ti. A bond to O is broken or made if it passes that by 0.15 Å on both sides. Coordinates are in Å from the O, the vacant site, the H or the middle of two H.", "film's_making": "The film is modelled by 6 cubic and periodic cells of 155 atoms, with no surface and no hydrogen of their own. They're fully oxidised (In at +3, Ti at +4), so no cation dopes them, and they have no carriers. A learned potential cooled each from a melt, at 30 K/ps from 1,900 to 700 K, at no pressure. Its cations began mixed at random, and cells so small can't show whether they would separate. 1 more of this film's cells was dropped for beginning to crystallise. r²SCAN relaxed the cells to zero pressure, though a cube keeps a shear stress, mostly of 1 to 2 GPa, and aged them: it put a vacancy (neutral, and +2) or a proton at each O, or a hydride beside each metal atom, relaxed, undid that and relaxed again, and kept forms that were over 0.04 eV lower with no O–O or metal–metal bond. A wider search can still find lower ones. A sputtered or ALD film isn't made so, and its structure may differ.", "known_errors": "A random sample of defects was repeated, across some tens of amorphous oxides of In or Sn with various other cations. At the same structures, 34 r²SCAN levels differed in VASP by 0.03 eV, and 70 formation energies by 0.05 (root mean squares; 2 and 4% of the gap). From each method's conduction edge, 136 levels lay on average 0.53 eV higher in r²SCAN than in the RPA with G₀W₀'s edge, and 0.38 higher in HSE06 (20 and 14% of G₀W₀'s gap). DD-PBE0's and HISS's differed from the RPA's by 2 and 4% of it (root mean squares), though their gaps are 19 and 23% wider. None of those was a one-electron level, or that of a hydroxyl's own search. At 16 sites in ten oxides with other cations than In, Ga and Zn, about 50% more starts were added to r²SCAN's search for a hydroxyl at −1. Fourteen kept their energy within 0.05 eV. One came out 0.09 eV higher, and one 0.74 lower, which lowers its level by about a third of r²SCAN's gap. The following tests are of the same methods in amorphous In–Ga–Zn oxides. At 34 sites r²SCAN's search was repeated with twice the effort and another seed. Of their 60 forms, 49 kept their energy within 0.05 eV. Seven came out lower, by up to 0.4 eV (about 30% of r²SCAN's gap), and four higher, by up to 0.75. Forms in five compositions were relaxed again in cells eight times as large, in r²SCAN at the lower cutoff and with no new search. Some bare vacancies then gave their electrons to the band, and fell by 0.4 to 1.5 eV (30% of r²SCAN's gap or more), so the small cell can hold forms that a film wouldn't. They were all three neutral ones whose filled level lay within 0.3 eV of the conduction edge, three of 13 from there to 0.7, and seven of nine at +1 within 0.6, but none of 13 deeper forms. With electrons kept at the defect, 39 levels moved by 0.05 eV (root mean square; 4% of that gap), and 81 formation energies by 0.06, but 20 others, in which more than five atoms move over 0.5 Å, by 0.18 (15%). Those tests were made before the hydroxyl was searched at −1. With about twice the starts its energy stayed within 0.05 eV at 17 of 24 sites, fell at six, by up to 0.3 eV (about 25% of r²SCAN's gap), and rose at one, by 0.4. A site then also starts from the whole cell's other minima, which lowered about one in eight, by a median of 0.3 eV and up to 1.2. Others may be missed by as much. In cells eight times as large, 20 forms with two electrons trapped beside one H were relaxed again too. Five of the nine whose filled level lay over r²SCAN's conduction edge or within 0.3 eV of it gave them to the band, but none of 11 deeper ones. With their electrons kept, their levels moved by 0.05 eV (root mean square; 3% of r²SCAN's gap). With the hydroxyl, 13 r²SCAN levels differed in VASP by 0.02 eV (2% of the gap), and 11 lay on average 0.57 eV over the RPA's, HSE06's 0.36 over, DD-PBE0's 0.04 under and HISS's 0.06 over (19, 12, 1 and 2% of G₀W₀'s gap). The correction for images puts its whole charge at the H, which by a model of two point charges lowers its level by about 0.02 eV.", "lab_check": "Nothing that this method gives for defects in this film has been checked against measurements. Against six measured amorphous oxides with Sn or Mg, HSE06's gaps were on average 31% too narrow, and HISS's and DD-PBE0's 12 and 15% off (root mean squares). What follows is of the same method in oxides of In, Ga and Zn alone. We found no measured thermodynamic level or formation energy of this defect in an amorphous film, so those and their trends with composition are unchecked. r²SCAN and HSE06 make H a shallow donor in crystalline ZnO, In₂O₃ and β-Ga₂O₃, as H or muonium is observed to be, while DD-PBE0 and HISS put its (+1/−1) level 0.3 eV under β-Ga₂O₃'s conduction edge. In dense amorphous InGaZnO₄ each method makes the lowest H⁺ stabler than the lowest H⁻ up to the conduction edge, in all eight cells, and in HSE06 no neutral atom was stable at any of 58 sites, as measured carriers and muons imply. A hydroxyl beside two trapped electrons, which was searched after that check, is stabler than the cell's lowest H⁺ at the edge in one of them in DD-PBE0 and HISS, and in none in r²SCAN or HSE06. With no bar set, H⁻'s filled level there (at the 50 or so sites where it stood out from the valence band) was on average 27% shallower in HSE06 than a measured state that grows with H but may be OH's, and 3 to 6% deeper in HISS and DD-PBE0. Five of hydrogen's harmonic wavenumbers in crystalline ZnO and In₂O₃ were 5.3% from measured ones in r²SCAN (root mean square, with the stretches' anharmonicity taken out), which just misses our bar of 5%. HSE06's gap of amorphous InGaZnO₄ is 21% under measured ones, and DD-PBE0's and HISS's are 8 to 9% over.", "cell": {"atoms": "In50 Ti10 O95", "side_Å": 12.55, "film's_density_g/cm³": 6.37}, "site": "cell 3, site 128, an O that was chosen at random, apart from its cell's others", "cell's_gap_eV": {"r²SCAN": 1.79, "HSE06": 2.72, "DD-PBE0": 3.33, "HISS": 3.63, "HSE06, relaxed": 2.74}, "calculated_static_permittivity_in_the_correction": 18.1, "charges": [{"charge": "+1", "starting_structures": "55, of which 12 went to another place or bonding", "hydrogen_is": "a hydroxyl", "hydrogen": [{"nearest_O_Å": 0.978, "next_O_Å": 1.99, "between_those_O_Å": 2.96, "nearest_O's_metals": "Ti at 1.98 Å (5 O), In at 2.07 Å (5 O)", "Bader_charge_e": 0.63}], "from_the_chosen_site_Å": 3.35, "film's_change": {"furthest_move": "In by 0.82 Å", "move_over_0.5_Å": "1 In and 3 O", "bonds_broken": "2 In–O and 1 Ti–O", "bonds_made": "2 In–O"}, "atoms_within_3.5_Å_xyz": "H 0.00 0.00 0.00; O 0.49 -0.28 0.80; O -1.30 0.43 -1.45; O 0.09 2.27 0.89; In -0.70 -1.59 1.88; Ti 0.88 1.07 2.19; O 0.31 -2.42 -0.92; O -2.39 -0.67 0.99; O 0.45 2.53 -1.82; O 3.11 -0.57 -0.43; In -0.07 0.66 -3.12; In -2.89 -0.86 -1.09; O 0.18 -0.29 3.40", "H's_wavenumbers_cm⁻¹": [3482, 983, 760], "formation_energy_eV": {"r²SCAN": -1.1, "HSE06": -1.05, "DD-PBE0": -0.77, "HISS": -0.76, "HSE06, relaxed": -1.04}, "of_which_the_images'_correction_in_r²SCAN_eV": 0.06, "to_add_for_a_free_energy_eV": {"for its H, against 0.05 bar of H₂": {"100 °C": 0.44}}}, {"charge": "0", "searched_without": "any start from the hydroxyl beside trapped electrons, which with one electron may be a form too, and the lowest", "starting_structures": "2, of which 1 gave electrons to the conduction band", "hydrogen_is": "H on metal", "hydrogen": [{"nearest_O_Å": 1.922, "its_metals": "In at 2.05 Å (5 O), In at 2.29 Å (5 O)", "Bader_charge_e": -0.13}], "from_the_chosen_site_Å": 2.63, "film's_change": {"furthest_move": "O by 0.39 Å", "bonds_broken": "1 Ti–O"}, "formation_energy_eV": {"r²SCAN": 2.04}}, {"charge": "−1", "searched_as": "H⁻ on metal", "starting_structures": "45, of which 2 went to another place or bonding and 9 gave electrons to the conduction band", "hydrogen_is": "H on metal", "hydrogen": [{"nearest_O_Å": 2.603, "its_metals": "In at 1.84 Å (5 O), In at 1.88 Å (5 O)", "Bader_charge_e": -0.45}], "from_the_chosen_site_Å": 2.74, "film's_change": {"furthest_move": "O by 0.40 Å", "bonds_broken": "1 Ti–O"}, "H's_wavenumbers_cm⁻¹": [1779, 710, 506], "highest_filled_Kohn–Sham_level_with_over_8%_on_H,_where_near_or_over_the_valence_edge_eV": {"r²SCAN": -1.34, "HSE06": -2.12, "DD-PBE0": -2.73, "HISS": -2.89, "HSE06, relaxed": -2.15}, "formation_energy_eV": {"r²SCAN": 0.8, "HSE06": 0.77, "DD-PBE0": 0.48, "HISS": 0.43, "HSE06, relaxed": 0.75}, "of_which_the_images'_correction_in_r²SCAN_eV": 0.09, "a_lower_form_one_hop_away": {"hop": "from H on metal to a hydroxyl", "barrier_in_r²SCAN_eV": 1.11, "formation_energy_eV": {"r²SCAN": 0.32, "HSE06": 0.2, "DD-PBE0": -0.1, "HISS": 0.03, "HSE06, relaxed": 0.16}}, "to_add_for_a_free_energy_eV": {"for its H, against 0.05 bar of H₂": {"100 °C": 0.3, "250 °C": 0.41}}}, {"charge": "−1", "searched_as": "a hydroxyl beside two trapped electrons", "starting_structures": "94, of which 35 gave electrons to the conduction band, 7 trapped their charge elsewhere in the film and 8 went to another place or bonding", "hydrogen_is": "a hydroxyl", "hydrogen": [{"nearest_O_Å": 1.015, "next_O_Å": 1.53, "between_those_O_Å": 2.54, "nearest_O's_metals": "Ti at 1.93 Å (6 O), In at 2.17 Å (3 O)", "Bader_charge_e": 0.64}], "trapped_electrons": {"of_the_highest_filled_level": "In with 3 O has 26% (and gains 0.75 e), In with 5 O has 12% (and gains 0.32 e)", "closest_of_those_metals": "In–In at 2.76 Å, against 4.12 in the perfect film"}, "from_the_chosen_site_Å": 3.32, "film's_change": {"furthest_move": "In by 1.46 Å", "move_over_0.5_Å": "1 In and 3 O", "bonds_broken": "2 In–O and 1 Ti–O", "bonds_made": "1 In–O"}, "atoms_within_3.5_Å_xyz": "H 0.00 0.00 0.00; O -0.79 0.40 -0.50; O 1.14 -0.62 0.81; In -0.17 2.45 -0.82; Ti -1.76 -0.64 -1.80; In 0.62 -2.68 -0.10; O 0.18 -1.93 -2.03; Ti 0.74 -0.68 2.64; O -1.87 -2.10 -0.38; O -0.64 2.63 1.22; O -1.19 -0.33 2.79; O 1.84 2.50 -0.22; O -0.15 -2.62 1.86; In -2.02 1.50 2.22; O 1.18 1.05 3.08; O -1.00 0.29 -3.32; In 3.32 -0.94 0.51", "H's_wavenumbers_cm⁻¹": [2691, 1180, 928], "trapped_electrons'_Kohn–Sham_level_eV": {"r²SCAN": -0.37, "HSE06": -0.89, "DD-PBE0": -1.5, "HISS": -1.38, "HSE06, relaxed": -0.96}, "formation_energy_eV": {"r²SCAN": 0.11, "HSE06": -0.06, "DD-PBE0": -0.35, "HISS": -0.28, "HSE06, relaxed": -0.08}, "of_which_the_images'_correction_in_r²SCAN_eV": 0.07, "to_add_for_a_free_energy_eV": {"for its H, against 0.05 bar of H₂": {"100 °C": 0.42}}, "relaxed_at_+1,_in_r²SCAN_at_the_lower_cutoff": {"over_the_form_given_at_+1_eV": 0.97, "film's_furthest_atom_from_its_first_place_Å": 2.01}}], "level_(+1/−1)_from_the_conduction_edge_eV": {"r²SCAN": 0.61, "HSE06": 0.5, "DD-PBE0": 0.21, "HISS": 0.24, "HSE06, relaxed": 0.48}, "that_level_with_each_form_at_−1_eV": {"searched as H⁻ on metal": {"r²SCAN": 0.95, "HSE06": 0.91, "DD-PBE0": 0.63, "HISS": 0.6, "HSE06, relaxed": 0.89}, "searched as a hydroxyl beside two trapped electrons": {"r²SCAN": 0.61, "HSE06": 0.5, "DD-PBE0": 0.21, "HISS": 0.24, "HSE06, relaxed": 0.48}}, "that_level_with_the_lower_forms_one_hop_away_eV": {"r²SCAN": 0.61, "HSE06": 0.5, "DD-PBE0": 0.21, "HISS": 0.24, "HSE06, relaxed": 0.48}, "stable_charge_at_the_conduction_edge,_before_any_hop": {"r²SCAN": "+1", "HSE06": "+1", "DD-PBE0": "+1", "HISS": "+1", "HSE06, relaxed": "+1"}, "those_methods_agree_on_it": true, "notes": ["At charge 0, in relaxed HSE06, the electrons lie in the conduction band, so there is no value.", "At charge 0, the program warns of gap_may_close in relaxed HSE06.", "At charge 0, relaxing in HSE06 led to another structure, with a move of 1.2 Å, so that has no value."], "note_on_the_runs": "A run of rough relaxations has up to four, with the time of all and the steps of the longest.", "run_times": ["rough r²SCAN relaxations of a search, in our DFT code, 58 runs (155 to 156 atoms): 106 to 1,974 s each on 4 vCPUs (AMD EPYC, Intel Xeon).", "relaxations with a learned potential, and not DFT, 2 runs (156 atoms): 6 s each on one shared H100.", "r²SCAN relaxation and single point, in our DFT code, 7 runs (155 to 156 atoms): 463 to 670 s each on 8 vCPUs (Intel Xeon).", "single points in HSE06, DD-PBE0, HISS, with the search for lower states, in our DFT code, 3 runs (156 atoms): 787 to 5,694 s each on 16 vCPUs (AMD EPYC, Intel Xeon).", "HSE06 relaxation and single point, in our DFT code, 3 runs (156 atoms): 687 to 2,150 s each on 16 vCPUs (AMD EPYC, Intel Xeon).", "r²SCAN force constants by finite differences, in our DFT code, 3 runs (156 atoms): 323 to 739 s each on 8 vCPUs (AMD EPYC, Intel Xeon).", "the molecule H₂ in each method, in our DFT code (2 atoms): 312 s on 8 vCPUs (Intel Xeon).", "single points in HSE06, DD-PBE0, HISS, with the search for lower states, in our DFT code, 2 runs (155 to 156 atoms): 44 to 61 s each on one H100.", "HSE06 relaxation and single point, in our DFT code, 2 runs (155 to 156 atoms): 21 to 28 s each on one H100.", "single points in r²SCAN, HSE06, DD-PBE0, HISS, with the search for lower states, in our DFT code (155 atoms): 117 s on one H100.", "single points in HSE06, with the search for lower states, in our DFT code (155 atoms): 35 s on one H100."]}